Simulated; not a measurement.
{"formula": "SrSeO4", "space_group": "I4_1/a", "property": "orbital make-up of the electronic states", "method": {"name": "r²SCAN, with Löwdin's projections of the states", "program": "our DFT code", "known_error": "In our tests on 61 crystals, our DFT code and VASP agreed within 0.05 eV on a centre and 1 point on a share nine times in ten, but another choice of orbitals often changes a share by 10 to 60% of itself, and typically moves a centre by 0.1 eV, or by 0.3 for an early metal's d and 0.7 for a metal's p."}, "notes": ["Our DFT code projects the states on free atoms' orbitals, made orthogonal by Löwdin's method, and our own script averages over energy, so counts and shares are approximate.", "A shell's centre is the mean energy of the middle 80% of its filled states, over all its element's atoms, and its marks are the means around their 10% and 90% points. Its count includes its share of the bonds, so a formally empty shell has one too.", "What a shell has below the lowest energy that is counted, as in the 2s bands of N, O and F, is left out, so its count can be short.", "Energies are from the valence-band top, and states are counted down to −12 eV. A shell may have gaps between its marks, so its centre is a mean and needn't be a level. Weight in a distant band can pull a mark far out, and the centre too.", "The shares of the highest filled and the lowest empty state are means over any states that are degenerate with them. Those within 0.3 eV can differ, since a flatter band nearby can outweigh that state.", "The empty d shell of Sr is projected on for the shares, and not for the counts.", "The d shell of Sr is wide enough to take in part of the neighbours' states, so its weight in the filled states can be too high.", "These states are calculated without spin–orbit coupling, which would split Se 4p.", "The remaining notes are on the crystal's structure and ground state.", "The gap in r²SCAN is typically 20 to 30% too narrow, by our tests."], "caution": "Some of these results are doubtful; see the notes after them.", "values": {"filled_shells": {"Se 4p": {"electrons_per_atom": 1.4, "centre_eV": -5.17, "lower_mark_eV": -5.5, "upper_mark_eV": -3.9}, "O 2p": {"electrons_per_atom": 5.0, "centre_eV": -1.99, "lower_mark_eV": -5.5, "upper_mark_eV": -0.3}}, "shares_within_0.3_eV_of_the_valence_band_top_percent": {"O 2p": 98, "Sr 4d": 1, "the rest": 1}, "shares_within_0.3_eV_of_the_conduction_band_bottom_percent": {"O 2p": 31, "Sr 4d": 2, "the rest": 67}, "shares_of_the_highest_filled_state_percent": {"O 2p": 98, "Sr 4d": 1, "the rest": 1}, "shares_of_the_lowest_empty_state_percent": {"O 2p": 28, "Sr 4d": 1, "the rest": 70}}, "structure": {"origin_choice": 2, "cell": {"a": 5.237, "c": 12.178}, "sites": [["Sr", "4a", 0, 0.25, 0.125], ["Se", "4b", 0, 0.25, 0.625], ["O", "16f", 0.1157, 0.0142, 0.6994]], "relaxed_in": "r²SCAN", "starting_structure": "a guess, made by putting other elements into another crystal's structure, and relaxing or resizing it with learned potentials"}, "ground_state": {"method": "r²SCAN", "program": "our DFT code", "energy_above_hull_meV_per_atom": 9, "magnetic_order": "none"}, "notes_on_the_results": {"notes": ["The rest of the states lies in shells that aren't named, such as most elements' outer s, or in no orbital, as between the atoms. At the conduction-band bottom it is so large that the named shells are a poor description. Most metals' empty p shells aren't projected on, so their neighbours' counts and shares take in part of that weight.", "The remaining notes are on the crystal's structure and ground state.", "The crystal lies 9 meV per atom above another structure of this formula, a measured one (COD 9014342) in space group P2_1/c."]}, "run_times": {"this_property": ["Our DFT code, r²SCAN single point with density of states, 2 runs (12 atoms, 5×5×5 k-mesh, 12×12×12 k-mesh for the density of states): 15 s each on 16 vCPUs (AMD EPYC).", "Of these, the runs added for the analysis of the shells (methods run: r²SCAN) used 4.0 vCPU-minutes.", "Of these, the runs added for the analysis of the band edges (methods run: r²SCAN) used 4.0 vCPU-minutes.", "A calculation may also rest on runs that weren't added for it."]}}